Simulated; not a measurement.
{"formula": "HfRhSb", "space_group": "F-43m", "property": "lattice thermal conductivity", "of": {"temperature_K": 600}, "method": {"name": "the phonons' Boltzmann equation with three-phonon, four-phonon and isotope scattering, and wave-like tunnelling between branches, on forces from r²SCAN", "program": "The DFT code, phono3py 4.13 and FourPhonon 1.3, with our own scripts for the force constants", "known_error": "In our test of r²SCAN near 300 K on 44 crystals that are bonded in three dimensions, it lay typically 13% above single crystals' measured values and 50% above polycrystals', and one in ten was off by a factor of 2."}, "notes": ["The crystal is taken as perfectly ordered, and any mixing of its elements on one kind of site, as in a solid solution, would usually lower the conductivity, and greatly if their masses differ widely.", "The conductivity is a mean over directions, for the perfect lattice as it is at 0 K, whether or not that survives to this temperature.", "The force constants were fitted to the forces in 78 randomly displaced supercells, with Born charges found by perturbation theory with r²SCAN.", "The strongest bonds set the cubic forces' share, which says little of a loosely held atom.", "The carriers' medians are weighted by the heat that each mode carries, and that of the free path needn't be the product of the other two. These medians follow whichever modes still carry the heat, so more scattering can raise them.", "Branches are counted from the lowest at each wavevector.", "The phonons' mesh has 4,913 wavevectors, and a listed mode's share of the heat is that of all its equivalent wavevectors together. The modes nearest Γ also stand for the longer waves that the mesh misses, so their shares, and those of the lowest frequencies, depend on the mesh.", "Tunnelling between branches is in the conductivity, and is left out of the shares of the heat and of the medians.", "The grains' walls are taken to scatter every phonon.", "Wavevectors q are in the reciprocal axes of the conventional cell.", "The values leave out spin–orbit coupling.", "The remaining notes are on the crystal's structure and ground state.", "The gap in r²SCAN is typically 20 to 30% too narrow, by our tests."], "caution": "The crystal's structure or ground state is in some doubt; see the notes after the results.", "values": {"conductivity_W_per_m_K": 8.9, "isotopically_pure_conductivity_W_per_m_K": 9.0, "conductivity_in_100_nm_grains_W_per_m_K": 6.2, "frequency_below_which_heat_is_carried_in_100_nm_grains_cm-1": {"50%": 90, "90%": 152}, "percent_of_heat_by_the_lowest_three_branches_in_100_nm_grains": 76, "lattice_thermal_diffusivity_mm2_per_s": 4.5, "isochoric_heat_capacity_MJ_per_m3_K": 2.0, "heat_carriers": {"median_free_path_nm": 25, "median_speed_km_per_s": 2.4, "median_lifetime_ps": 9.3, "percent_of_heat_capacity_that_carries_half_the_heat": 3.4}, "frequency_below_which_heat_is_carried_cm-1": {"50%": 77, "90%": 148}, "percent_of_heat_by_frequency_cm-1": {"0 to 20": 6, "20 to 40": 19, "40 to 60": 13, "60 to 80": 14, "80 to 100": 15, "100 to 120": 9, "120 to 140": 9, "140 to 160": 9, "160 to 180": 4, "over 180": 2}, "percent_of_heat_by_branch": {"1": 25, "2": 23, "3": 34, "4": 7, "5": 5, "6": 4, "7 to 9": 1}, "modes_that_carry_the_most_heat": [{"branch": 3, "at": "q = (1/17, 1/17, 1/17)", "equivalent_wavevectors": 8, "frequency_cm-1": 26, "speed_km_per_s": 4.8, "lifetime_ps": 88, "percent_of_heat": 4.6}, {"branch": 3, "at": "q = (2/17, 0, 0)", "equivalent_wavevectors": 6, "frequency_cm-1": 29, "speed_km_per_s": 4.6, "lifetime_ps": 92, "percent_of_heat": 3.1}, {"branch": 3, "at": "q = (3/17, 1/17, 1/17)", "equivalent_wavevectors": 24, "frequency_cm-1": 49, "speed_km_per_s": 4.6, "lifetime_ps": 19, "percent_of_heat": 1.9}, {"branch": 2, "at": "q = (1/17, 1/17, 1/17)", "equivalent_wavevectors": 8, "frequency_cm-1": 13, "speed_km_per_s": 2.5, "lifetime_ps": 130, "percent_of_heat": 1.8}, {"branch": 1, "at": "q = (1/17, 1/17, 1/17)", "equivalent_wavevectors": 8, "frequency_cm-1": 13, "speed_km_per_s": 2.5, "lifetime_ps": 130, "percent_of_heat": 1.8}, {"branch": 1, "at": "q = (2/17, 2/17, 0)", "equivalent_wavevectors": 12, "frequency_cm-1": 21, "speed_km_per_s": 2.4, "lifetime_ps": 110, "percent_of_heat": 1.7}, {"branch": 1, "at": "q = (3/17, 1/17, 1/17)", "equivalent_wavevectors": 24, "frequency_cm-1": 26, "speed_km_per_s": 2.5, "lifetime_ps": 56, "percent_of_heat": 1.7}, {"branch": 3, "at": "q = (2/17, 2/17, 0)", "equivalent_wavevectors": 12, "frequency_cm-1": 42, "speed_km_per_s": 4.6, "lifetime_ps": 28, "percent_of_heat": 1.6}], "heat_capacity_weighted_anharmonic_linewidth_percent_of_frequency": 1.0, "cubic_forces_at_classical_thermal_displacements_percent_of_harmonic": 18, "four_phonon_percent_of_heat_carrying_phonons_scattering": 8, "tunnelling_percent_of_conductivity": 1}, "structure": {"cell": {"a": 6.265}, "sites": [["Hf", "4a", 0, 0, 0], ["Rh", "4c", 0.25, 0.25, 0.25], ["Sb", "4b", 0.5, 0.5, 0.5]], "relaxed_in": "r²SCAN", "starting_structure": "a calculated one from the Open Quantum Materials Database"}, "ground_state": {"method": "r²SCAN", "program": "dft", "energy_above_hull_meV_per_atom": 0, "magnetic_order": "none"}, "notes_on_the_results": {"notes": ["The conductivity would be 11% higher without four-phonon scattering, and 2% lower in the relaxation-time approximation.", "Our own correction for the longest sound waves, which phono3py's mesh samples poorly, gives 7% of the conductivity.", "By the fitted force constants, the lowest optical mode at Γ is 161 cm⁻¹, with 51% of its kinetic energy on Hf and 45% on Sb; and the lowest mode of the waves that double the cell, at L, is 92 cm⁻¹, moving the atoms mostly across the wavevector, with 47% of its kinetic energy on Hf, 33% on Rh and 21% on Sb. A mode can be low because its atoms are heavy, so these shares needn't show which atom is held most loosely.", "A separate calculation of its harmonic spectrum, by frozen waves, found no imaginary mode at its own wavevectors.", "The remaining notes are on the crystal's structure and ground state.", "Learned potentials relaxed some other structures of this formula and put them higher, and DFT didn't calculate them, so one may still be lower."]}, "run_times": {"this_property": ["Drawing of randomly displaced supercells: 1 s on 4 vCPUs (AMD EPYC).", "r²SCAN single point, 74 runs: from 20 s (18 atoms, 18 k-points) to 59 s (24 atoms, 24 k-points) on 4 vCPUs (AMD EPYC), summing to 44 min.", "r²SCAN single point, 8 runs (30 atoms): from 14 s (16 k-points) to 28 s (36 k-points) on 16 vCPUs (AMD EPYC), summing to 2.5 min.", "r²SCAN DFPT permittivity and Born charges with their ground state (3 atoms, 6×6×6 k-mesh, further k-points of its own for the field's response): 14 s on 4 vCPUs (AMD EPYC).", "phono3py and FourPhonon, phonon Boltzmann transport with three-phonon scattering and randomly sampled four-phonon processes, after a fit of force constants to given forces (3 atoms, 4,913 three-phonon q-points): 71 s on 16 vCPUs (Intel Xeon).", "Together these used 4.0 vCPU-hours."]}}